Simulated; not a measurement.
{"material": "Cu(111) on Si-ended CoSi(111) (FeSi structure)", "family": "metal films on silicides and a germanide", "design": {"metal": "Cu(111)", "substrate": "CoSi(111):Si"}, "interface": "Cu(111) on Si-ended CoSi(111) (FeSi structure)", "metal_structure": "fcc", "model": "A clean film on a clean face, at 0 K. It is strained to a common cell with at least six of its atoms to a layer, and never to a smaller one or a multiple of that, even where the two lattices match, so it usually meets the face at many different sites. The work of adhesion is the work to part them, or twice the metal's surface energy if that is less. The contact angle follows from it by the Young–Dupré equation.", "method": "r²SCAN+rVV10 with PAW at 450 eV, in the DFT code. The learned potential PET-MAD searched for the face's reconstruction and the film's placing, and DFT relaxed the lowest that it found, with the ceramic's lower half held and the film's outer layers rigid. There is no dipole correction. Each material's crystal and surface energy, and an insulator's band edges, were calculated once beforehand, and aren't among this design's timed runs.", "check_against_measurements": {"summary": "No measurement of wetting was found for these crystals, so the values are unchecked. On insulating oxides and halides, the same method's changes were 0.73 J/m² off, against 0.84 for predicting none.", "properties": {}}, "warnings": ["This face's ending names its highest atoms, or an ionic crystal's highest cation, which needn't make up its whole outer plane."], "caution": "Some of these results are doubtful; see the notes after them.", "work_of_adhesion_J_per_m2": 3.2, "work_to_part_J_per_m2": 3.2, "work_to_part_before_sides_relax_J_per_m2": 3.67, "work_to_part_by_PET_MAD_J_per_m2": 2.66, "given_back_as_sides_relax_J_per_m2": {"film": 0.34, "ceramic": 0.13}, "contact_angle_degrees": 43, "metal_surface_energy_J_per_m2": 1.85, "ceramic_surface_energy_mean_of_both_faces_J_per_m2": 2.83, "first_layer_above_highest_ceramic_atom_angstrom": 1.53, "first_layer_to_nearest_ceramic_atom": {"Cu–Co": {"least_angstrom": 2.39, "mean_angstrom": 2.62, "film_atoms": 19, "film_atoms_near_the_least": 16, "near_means_within_angstrom": 0.35}, "Cu–Si": {"least_angstrom": 2.15, "mean_angstrom": 2.68, "film_atoms": 19, "film_atoms_near_the_least": 6, "near_means_within_angstrom": 0.35}}, "in_the_top_angstrom_of_a_cell_of_the_bare_face": "1 Si and 3 Co", "area_angstrom2": 99.5, "film_principal_strains": [-0.0234, -0.0234], "angle_as_laid_between_film_shortest_in_plane_bond_and_face_shortest_repeat_degrees": 6.6, "k_mesh": [3, 3, 1], "crystals": ["CoSi is indexed in P213, with a = 4.376 Å, as DFT relaxed it. It started from the Crystallography Open Database's entry 1010036, which PET-MAD relaxed first."], "structure_relaxed_by_PET_MAD": {"cell_angstrom": [[-9.282, 5.359, 0.0], [-9.282, -5.359, 0.0], [0.0, 0.0, 28.408]], "elements": ["Co", "Co", "Co", "Si", "Si", "Si", "Si", "Si", "Si", "Si", "Si", "Si", "Co", "Co", "Co", "Co", "Co", "Co", "Co", "Co", "Co", "Si", "Si", "Si", "Co", "Co", "Co", "Si", "Si", "Si", "Si", "Si", "Si", "Si", "Si", "Si", "Co", "Co", "Co", "Co", "Co", "Co", "Co", "Co", "Co", "Si", "Si", "Si", "Co", "Co", "Co", "Si", "Si", "Si", "Si", "Si", "Si", "Si", "Si", "Si", "Co", "Co", "Co", "Co", "Co", "Co", "Co", "Co", "Co", "Si", "Si", "Si", "Co", "Co", "Co", "Si", "Si", "Si", "Si", "Si", "Si", "Si", "Si", "Si", "Co", "Co", "Co", "Co", "Co", "Co", "Co", "Co", "Co", "Si", "Si", "Si", "Cu", "Cu", "Cu", "Cu", "Cu", "Cu", "Cu", "Cu", "Cu", "Cu", "Cu", "Cu", "Cu", "Cu", "Cu", "Cu", "Cu", "Cu", "Cu", "Cu", "Cu", "Cu", "Cu", "Cu", "Cu", "Cu", "Cu", "Cu", "Cu", "Cu", "Cu", "Cu", "Cu", "Cu", "Cu", "Cu", "Cu", "Cu", "Cu", "Cu", "Cu", "Cu", "Cu", "Cu", "Cu", "Cu", "Cu", "Cu", "Cu", "Cu", "Cu", "Cu", "Cu", "Cu", "Cu", "Cu", "Cu", "Cu", "Cu", "Cu", "Cu", "Cu", "Cu", "Cu", "Cu", "Cu", "Cu", "Cu", "Cu", "Cu", "Cu", "Cu", "Cu", "Cu", "Cu", "Cu"], "positions_angstrom": [[-6.189, 3.572, 5.5], [-9.283, -1.788, 5.5], [-12.378, 3.572, 5.5], [-8.672, 0.265, 5.999], [-2.484, 0.265, 5.999], [-14.86, 0.265, 5.999], [-8.272, 3.075, 5.998], [-11.366, -2.284, 5.998], [-5.178, -2.284, 5.998], [-10.906, 2.016, 5.998], [-4.717, 2.016, 5.998], [-7.812, -3.343, 5.998], [-6.884, 1.392, 6.777], [-9.978, -3.967, 6.777], [-13.072, 1.392, 6.777], [-13.237, -1.299, 6.777], [-7.048, -1.299, 6.777], [-10.142, 4.06, 6.777], [-17.011, -0.096, 6.778], [-10.823, -0.096, 6.778], [-4.635, -0.096, 6.778], [-6.189, 3.572, 7.635], [-9.283, -1.787, 7.635], [-12.377, 3.572, 7.635], [-9.283, 1.786, 7.872], [-3.095, 1.786, 7.872], [-15.471, 1.786, 7.872], [-8.702, 3.917, 8.521], [-11.796, -1.442, 8.521], [-5.608, -1.442, 8.521], [-11.419, 1.223, 8.521], [-5.231, 1.223, 8.521], [-8.325, -4.136, 8.521], [-7.727, 0.217, 8.521], [-1.539, 0.217, 8.521], [-13.915, 0.217, 8.521], [-16.118, -0.372, 9.318], [-9.93, -0.372, 9.318], [-3.742, -0.372, 9.318], [-7.09, 2.304, 9.318], [-10.184, -3.055, 9.318], [-13.278, 2.304, 9.318], [-13.921, -1.934, 9.318], [-7.733, -1.934, 9.318], [-10.827, 3.426, 9.318], [-9.282, 1.786, 10.128], [-3.094, 1.786, 10.128], [-6.188, -3.573, 10.128], [-12.376, 0.0, 10.363], [-6.188, 0.0, 10.363], [0.0, 0.0, 10.363], [-5.607, 2.109, 11.079], [-8.703, -3.248, 11.07], [-11.793, 2.103, 11.074], [-14.494, -0.552, 11.072], [-8.302, -0.545, 11.076], [-2.118, -0.55, 11.081], [-7.754, 3.802, 11.074], [-10.843, -1.558, 11.081], [-4.652, -1.557, 11.072], [-9.948, 3.177, 11.85], [-13.038, -2.176, 11.837], [-6.842, -2.169, 11.838], [-10.158, 0.517, 11.852], [-3.976, 0.519, 11.836], [-16.362, 0.523, 11.836], [-7.746, 1.664, 11.849], [-10.839, -3.701, 11.836], [-13.931, 1.649, 11.838], [-12.356, -0.013, 12.666], [-6.189, 0.029, 12.668], [-9.31, -5.373, 12.664], [-15.483, -1.775, 12.806], [-9.272, -1.78, 12.808], [-3.099, -1.8, 12.807], [-8.682, 0.339, 13.696], [-2.526, 0.338, 13.703], [-14.905, 0.336, 13.642], [-8.33, 3.036, 13.688], [-11.41, -2.355, 13.708], [-5.216, -2.346, 13.644], [-10.846, 1.987, 13.698], [-4.638, 2.019, 13.705], [-7.741, -3.336, 13.64], [-6.832, 1.482, 14.332], [-9.937, -3.932, 14.297], [-13.051, 1.372, 14.352], [-13.293, -1.274, 14.298], [-7.047, -1.26, 14.349], [-10.244, 4.063, 14.33], [-17.048, -0.102, 14.345], [-10.782, -0.187, 14.333], [-4.624, -0.147, 14.298], [-15.506, -1.666, 15.013], [-9.178, -1.814, 15.016], [-3.178, -1.866, 15.013], [-15.491, 1.811, 15.633], [-10.248, -1.781, 16.915], [-17.908, 1.56, 16.47], [-14.07, -0.147, 16.455], [-12.622, -2.128, 16.585], [-20.363, 1.312, 16.565], [-16.444, -0.361, 16.762], [-15.006, -2.542, 16.939], [-13.525, -4.417, 16.564], [-21.264, -0.909, 16.913], [-18.857, -0.672, 16.576], [-17.433, -2.67, 16.292], [-15.991, -4.743, 16.588], [-23.794, -1.317, 16.467], [-19.922, -2.958, 16.344], [-9.144, 0.378, 16.32], [-16.901, 3.725, 16.768], [-13.148, 2.082, 16.766], [-11.659, 0.169, 16.573], [-15.627, 3.227, 18.738], [-10.302, -0.37, 18.81], [-18.106, 2.947, 18.799], [-14.233, 1.233, 18.729], [-12.741, -0.701, 18.689], [-11.298, -2.694, 18.812], [-16.658, 1.019, 18.727], [-15.176, -0.984, 18.804], [-13.691, -2.988, 18.822], [-21.525, 0.447, 18.811], [-19.081, 0.697, 18.685], [-17.612, -1.29, 18.729], [-16.206, -3.287, 18.821], [-14.696, -5.23, 18.688], [-20.012, -1.58, 18.808], [-18.596, -3.531, 18.478], [-7.871, -0.151, 18.729], [-22.517, -1.84, 18.797], [-11.751, 1.562, 18.73], [-6.55, -0.711, 20.852], [-10.458, 0.982, 20.852], [-8.993, -0.993, 20.852], [-14.367, 2.674, 20.852], [-12.901, 0.7, 20.852], [-11.435, -1.275, 20.852], [-16.809, 2.392, 20.852], [-15.344, 0.418, 20.852], [-13.878, -1.557, 20.852], [-12.412, -3.531, 20.852], [-19.252, 2.11, 20.852], [-17.786, 0.136, 20.852], [-16.321, -1.839, 20.852], [-14.855, -3.813, 20.852], [-20.229, -0.146, 20.852], [-18.763, -2.121, 20.852], [-17.298, -4.095, 20.852], [-22.672, -0.429, 20.852], [-21.206, -2.403, 20.852], [-15.506, 1.828, 22.908], [-10.133, -1.839, 22.908], [-17.949, 1.546, 22.908], [-14.041, -0.146, 22.908], [-12.575, -2.121, 22.908], [-20.392, 1.264, 22.908], [-16.484, -0.429, 22.908], [-15.018, -2.403, 22.908], [-13.552, -4.377, 22.908], [-21.369, -0.993, 22.908], [-18.926, -0.711, 22.908], [-17.461, -2.685, 22.908], [-15.995, -4.659, 22.908], [-23.812, -1.275, 22.908], [-19.903, -2.967, 22.908], [-9.156, 0.418, 22.908], [-16.972, 3.802, 22.908], [-13.064, 2.11, 22.908], [-11.598, 0.136, 22.908]]}, "structure_relaxed_by_DFT": {"cell_angstrom": [[-9.282, 5.359, 0.0], [-9.282, -5.359, 0.0], [0.0, 0.0, 28.408]], "elements": ["Co", "Co", "Co", "Si", "Si", "Si", "Si", "Si", "Si", "Si", "Si", "Si", "Co", "Co", "Co", "Co", "Co", "Co", "Co", "Co", "Co", "Si", "Si", "Si", "Co", "Co", "Co", "Si", "Si", "Si", "Si", "Si", "Si", "Si", "Si", "Si", "Co", "Co", "Co", "Co", "Co", "Co", "Co", "Co", "Co", "Si", "Si", "Si", "Co", "Co", "Co", "Si", "Si", "Si", "Si", "Si", "Si", "Si", "Si", "Si", "Co", "Co", "Co", "Co", "Co", "Co", "Co", "Co", "Co", "Si", "Si", "Si", "Co", "Co", "Co", "Si", "Si", "Si", "Si", "Si", "Si", "Si", "Si", "Si", "Co", "Co", "Co", "Co", "Co", "Co", "Co", "Co", "Co", "Si", "Si", "Si", "Cu", "Cu", "Cu", "Cu", "Cu", "Cu", "Cu", "Cu", "Cu", "Cu", "Cu", "Cu", "Cu", "Cu", "Cu", "Cu", "Cu", "Cu", "Cu", "Cu", "Cu", "Cu", "Cu", "Cu", "Cu", "Cu", "Cu", "Cu", "Cu", "Cu", "Cu", "Cu", "Cu", "Cu", "Cu", "Cu", "Cu", "Cu", "Cu", "Cu", "Cu", "Cu", "Cu", "Cu", "Cu", "Cu", "Cu", "Cu", "Cu", "Cu", "Cu", "Cu", "Cu", "Cu", "Cu", "Cu", "Cu", "Cu", "Cu", "Cu", "Cu", "Cu", "Cu", "Cu", "Cu", "Cu", "Cu", "Cu", "Cu", "Cu", "Cu", "Cu", "Cu", "Cu", "Cu", "Cu"], "positions_angstrom": [[-6.189, 3.572, 5.5], [-9.283, -1.788, 5.5], [-12.378, 3.572, 5.5], [-8.672, 0.265, 5.999], [-2.484, 0.265, 5.999], [-14.86, 0.265, 5.999], [-8.272, 3.075, 5.998], [-11.366, -2.284, 5.998], [-5.178, -2.284, 5.998], [-10.906, 2.016, 5.998], [-4.717, 2.016, 5.998], [-7.812, -3.343, 5.998], [-6.884, 1.392, 6.777], [-9.978, -3.967, 6.777], [-13.072, 1.392, 6.777], [-13.237, -1.299, 6.777], [-7.048, -1.299, 6.777], [-10.142, 4.06, 6.777], [-17.011, -0.096, 6.778], [-10.823, -0.096, 6.778], [-4.635, -0.096, 6.778], [-6.189, 3.572, 7.635], [-9.283, -1.787, 7.635], [-12.377, 3.572, 7.635], [-9.283, 1.786, 7.872], [-3.095, 1.786, 7.872], [-15.471, 1.786, 7.872], [-8.702, 3.917, 8.521], [-11.796, -1.442, 8.521], [-5.608, -1.442, 8.521], [-11.419, 1.223, 8.521], [-5.231, 1.223, 8.521], [-8.325, -4.136, 8.521], [-7.727, 0.217, 8.521], [-1.539, 0.217, 8.521], [-13.915, 0.217, 8.521], [-16.118, -0.372, 9.318], [-9.93, -0.372, 9.318], [-3.742, -0.372, 9.318], [-7.09, 2.304, 9.318], [-10.184, -3.055, 9.318], [-13.278, 2.304, 9.318], [-13.921, -1.934, 9.318], [-7.733, -1.934, 9.318], [-10.827, 3.426, 9.318], [-9.282, 1.786, 10.128], [-3.094, 1.786, 10.128], [-6.188, -3.573, 10.128], [-12.376, 0.0, 10.363], [-6.188, 0.0, 10.363], [0.0, 0.0, 10.363], [-5.6, 2.103, 11.074], [-8.698, -3.253, 11.068], [-11.789, 2.097, 11.069], [-14.493, -0.546, 11.069], [-8.299, -0.539, 11.068], [-2.116, -0.543, 11.074], [-7.76, 3.801, 11.068], [-10.849, -1.56, 11.075], [-4.657, -1.559, 11.069], [-9.944, 3.182, 11.851], [-13.031, -2.173, 11.844], [-6.836, -2.163, 11.843], [-10.162, 0.516, 11.854], [-3.979, 0.52, 11.843], [-16.367, 0.522, 11.842], [-7.742, 1.66, 11.852], [-10.837, -3.706, 11.843], [-13.929, 1.644, 11.845], [-12.36, -0.015, 12.66], [-6.183, 0.026, 12.661], [-9.308, -5.368, 12.658], [-15.481, -1.781, 12.795], [-9.274, -1.779, 12.796], [-3.093, -1.799, 12.795], [-8.671, 0.324, 13.681], [-2.519, 0.32, 13.696], [-14.906, 0.329, 13.639], [-8.322, 3.049, 13.672], [-11.398, -2.347, 13.698], [-5.208, -2.348, 13.639], [-10.857, 1.983, 13.683], [-4.649, 2.024, 13.7], [-7.741, -3.331, 13.632], [-6.843, 1.479, 14.32], [-9.948, -3.938, 14.299], [-13.056, 1.348, 14.364], [-13.279, -1.283, 14.3], [-7.02, -1.256, 14.361], [-10.232, 4.048, 14.317], [-17.064, -0.084, 14.356], [-10.774, -0.176, 14.318], [-4.619, -0.136, 14.297], [-15.524, -1.665, 14.993], [-9.165, -1.8, 14.996], [-3.167, -1.887, 14.994], [-15.495, 1.809, 15.624], [-10.247, -1.807, 16.865], [-17.915, 1.562, 16.445], [-14.073, -0.15, 16.425], [-12.612, -2.133, 16.55], [-20.38, 1.297, 16.529], [-16.449, -0.363, 16.74], [-14.994, -2.524, 16.891], [-13.537, -4.402, 16.514], [-21.298, -0.904, 16.865], [-18.86, -0.666, 16.529], [-17.432, -2.676, 16.299], [-15.996, -4.746, 16.546], [-23.798, -1.316, 16.43], [-19.925, -2.947, 16.361], [-9.159, 0.377, 16.329], [-16.906, 3.728, 16.747], [-13.15, 2.084, 16.747], [-11.669, 0.167, 16.518], [-15.622, 3.224, 18.686], [-10.303, -0.374, 18.729], [-18.107, 2.945, 18.758], [-14.232, 1.228, 18.685], [-12.74, -0.706, 18.642], [-11.298, -2.691, 18.764], [-16.655, 1.018, 18.68], [-15.173, -0.989, 18.763], [-13.69, -2.994, 18.769], [-21.518, 0.447, 18.761], [-19.08, 0.698, 18.641], [-17.608, -1.294, 18.69], [-16.201, -3.293, 18.742], [-14.688, -5.233, 18.64], [-20.012, -1.577, 18.726], [-18.594, -3.535, 18.487], [-7.869, -0.157, 18.696], [-22.512, -1.841, 18.759], [-11.751, 1.561, 18.693], [-6.547, -0.712, 20.791], [-10.455, 0.98, 20.791], [-8.989, -0.995, 20.791], [-14.363, 2.672, 20.791], [-12.898, 0.698, 20.791], [-11.432, -1.277, 20.791], [-16.806, 2.39, 20.791], [-15.34, 0.416, 20.791], [-13.875, -1.559, 20.791], [-12.409, -3.533, 20.791], [-19.249, 2.108, 20.791], [-17.783, 0.134, 20.791], [-16.317, -1.841, 20.791], [-14.852, -3.815, 20.791], [-20.226, -0.148, 20.791], [-18.76, -2.123, 20.791], [-17.294, -4.097, 20.791], [-22.668, -0.43, 20.791], [-21.203, -2.405, 20.791], [-15.503, 1.826, 22.847], [-10.129, -1.841, 22.847], [-17.946, 1.544, 22.847], [-14.038, -0.148, 22.847], [-12.572, -2.123, 22.847], [-20.389, 1.262, 22.847], [-16.48, -0.43, 22.847], [-15.015, -2.405, 22.847], [-13.549, -4.379, 22.847], [-21.366, -0.995, 22.847], [-18.923, -0.712, 22.847], [-17.457, -2.687, 22.847], [-15.992, -4.661, 22.847], [-23.808, -1.277, 22.847], [-19.9, -2.969, 22.847], [-9.152, 0.416, 22.847], [-16.969, 3.8, 22.847], [-13.06, 2.108, 22.847], [-11.595, 0.134, 22.847]]}, "notes_on_the_results": {"warnings": ["The first layer has been pulled out of shape. For 1 of its 19 Cu, the nearest atom of the film's other layers is 3.36 Å away, against 2.50 Å as it was laid. Parting the film just behind that layer wasn't calculated."]}, "run_times": ["search of a film's placings with PET-MAD (172 atoms): 231 s on 16 vCPUs (AMD EPYC).", "r²SCAN+rVV10 relaxation of a slab, 5 runs (76 to 172 atoms): 60 to 993 s each on 16 vCPUs (AMD EPYC, Intel Xeon)."]}